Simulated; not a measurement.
{"formula": "Lu2ZnS4", "space_group": "Pnma", "property": "electric field gradients and quadrupole couplings", "method": {"name": "r²SCAN", "program": "dft", "known_error": "In our tests on 74 crystals, 83 quadrupole couplings of various elements lay typically 10% from the measured ones, and within 25% four times in five, though small ones can be far off."}, "notes": ["The gradients are for atoms at rest. Vzz is the tensor's principal value of largest size. A coupling is the size of eQVzz/h, for the isotope's tabulated quadrupole moment Q (Stone, IAEA, INDC(NDS)-0833, 2021). A site's number counts its element's sites in the structure's order.", "Spin–orbit coupling is left out, which can move the gradients at and beside Lu. In our tests it moved some heavy elements' by next to nothing, and Bi's in Bi₂Se₃ by over half.", "The remaining notes are on the crystal's structure and ground state.", "The gap in r²SCAN is typically 20 to 30% too narrow, by our tests."], "caution": "Some of these results are doubtful; see the notes after them.", "values": {"sites": {"Lu1": {"Vzz_1e21_V_per_m2": -3.01, "asymmetry": 0.87, "isotope": "175Lu", "quadrupole_coupling_size_MHz": 254, "highest_NQR_line_MHz": 50.0}, "Lu2": {"Vzz_1e21_V_per_m2": 4.06, "asymmetry": 0.52, "isotope": "175Lu", "quadrupole_coupling_size_MHz": 342, "highest_NQR_line_MHz": 71.3}, "Zn": {"Vzz_1e21_V_per_m2": -1.43, "asymmetry": 0.81, "Vzz_axis": "towards a neighbouring S", "isotope": "67Zn", "quadrupole_coupling_size_MHz": 4.23, "highest_NQR_line_MHz": 1.16}, "S1": {"Vzz_1e21_V_per_m2": 3.87, "asymmetry": 0.59, "isotope": "33S", "quadrupole_coupling_size_MHz": 6.49, "highest_NQR_line_MHz": 3.43}, "S2": {"Vzz_1e21_V_per_m2": 5.42, "asymmetry": 0.28, "isotope": "33S", "quadrupole_coupling_size_MHz": 9.09, "highest_NQR_line_MHz": 4.6}, "S3": {"Vzz_1e21_V_per_m2": 4.06, "asymmetry": 0.41, "isotope": "33S", "quadrupole_coupling_size_MHz": 6.82, "highest_NQR_line_MHz": 3.51}}}, "structure": {"cell": {"a": 13.235, "b": 7.691, "c": 6.239}, "sites": [["Lu", "4a", 0, 0, 0], ["Lu", "4c", 0.235, 0.25, 0.4974], ["Zn", "4c", 0.4086, 0.25, 0.9129], ["S", "4c", 0.0714, 0.25, 0.745], ["S", "4c", 0.4099, 0.25, 0.2775], ["S", "8d", 0.168, 0.5106, 0.2434]], "relaxed_in": "r²SCAN", "starting_structure": "a calculated one from the Materials Project"}, "ground_state": {"method": "r²SCAN", "program": "dft", "energy_above_hull_meV_per_atom": 12, "magnetic_order": "none"}, "notes_on_the_results": {"notes": ["Where the asymmetry is near 1, Vzz's sign and axis say little."]}, "run_times": {"this_property": ["r²SCAN single point with electric field gradients (28 atoms, 72 k-points): 22 s on 16 vCPUs (AMD EPYC)."]}}